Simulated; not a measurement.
{"formula": "Ni2CuZn9", "space_group": "P-1", "property": "relaxed structure and formation energy", "method": {"name": "r²SCAN", "program": "dft", "known_error": "On alloys and other crystals with few anions or none in our tests, it missed measured formation enthalpies by 0.05 eV per atom and volumes by 1.5% on average. Its competing phases and elements may have used any of our builds. Put on one zero, their energies agreed within 0.13 meV per atom in nine of ten, but about one magnetic run in fifty ended in another state."}, "notes": ["A learned potential took the relaxation's first steps, and DFT finished it. No distortion of lower symmetry was looked for, except any that an order of spins or orbitals brings, so the crystal may be unstable against one.", "The hull is built from a list of measured and predicted phases of these elements, in the same method. Most of those were relaxed by a learned potential and then loosely by DFT, which in a few left the potential's cell as it was.", "In our tests the cohesive energies of 22 transition metals missed by 0.4 eV per atom on average, and a compound carries its elements' errors in proportion.", "The states at the Fermi level are averaged over about 0.1 eV.", "A label such as Zn1 counts that element's sites, in the structure's order.", "The formation energy is relative to ferromagnetic fcc Ni, fcc Cu and hcp Zn.", "Our list of phases has no other structure of this formula, so none was compared."], "caution": "Some of these results are doubtful; see the notes after them.", "values": {"formation_energy_eV_per_atom": -0.102, "energy_above_hull_meV_per_atom": 76, "cohesive_energy_eV_per_atom": 2.31, "band_gap_eV": 0.0, "states_at_fermi_level_per_eV_per_atom": 0.24, "unenhanced_sommerfeld_coefficient_mJ_per_K2_per_mol_of_atoms": 0.57, "density_g_per_cm3": 8.26, "volume_Å3_per_atom": 12.9, "magnetic_order": "none", "dimensions_of_bonding": 3, "is_polar": false, "nearest_neighbours_Å": {"Ni–Zn": 2.45, "Cu–Zn": 2.51}, "neighbours": {"Ni": "11 Zn at 2.45 to 3.03 Å and 1 Ni at 2.54 Å", "Cu": "12 Zn (8 at 2.51 to 2.54 and 4 at 3.02 to 3.03 Å) and 2 Ni at 3.01 Å", "Zn1": "2 Ni at 2.45 Å and 10 Zn (6 at 2.53 to 2.59 and 4 at 2.95 to 3.00 Å)", "Zn2": "3 Ni (1 at 2.47, 1 at 2.54 and 1 at 2.97 Å), 1 Cu at 2.51 Å and 10 Zn at 2.56 to 3.01 Å", "Zn3": "3 Ni (1 at 2.45, 1 at 2.50 and 1 at 2.96 Å), 8 Zn at 2.54 to 2.93 Å and 1 Cu at 2.54 Å", "Zn4": "1 Ni at 2.50 Å, 2 Cu at 2.53 and 3.03 Å and 11 Zn at 2.63 to 3.01 Å", "Zn5": "2 Ni at 2.47 and 2.82 Å, 8 Zn at 2.53 to 2.83 Å and 2 Cu at 2.53 and 3.02 Å"}, "lowest_mixture_of_other_formulas": [{"formula": "Ni16Zn53", "space_group": "Cmce", "share_of_atoms": 0.591, "formation_energy_eV_per_atom": -0.201, "structure_is_from": "the Materials Project"}, {"formula": "Cu5Zn8", "space_group": "I-43m", "share_of_atoms": 0.217, "formation_energy_eV_per_atom": -0.126, "structure_is_from": "the Materials Project"}, {"formula": "Ni2Zn11", "space_group": "I-43m", "share_of_atoms": 0.192, "formation_energy_eV_per_atom": -0.168, "structure_is_from": "the Materials Project"}], "energy_above_that_mixture_meV_per_atom": 76}, "structure": {"cell": {"a": 4.914, "b": 4.889, "c": 6.591, "alpha": 82.21, "beta": 82.48, "gamma": 94.72}, "sites": [["Ni", "2i", 0.2568, 0.8989, 0.5792], ["Cu", "1a", 0, 0, 0], ["Zn", "1h", 0.5, 0.5, 0.5], ["Zn", "2i", -0.0064, 0.6866, 0.3363], ["Zn", "2i", 0.2244, 0.2365, 0.2654], ["Zn", "2i", 0.2598, 0.5948, 0.9157], ["Zn", "2i", 0.487, 0.1507, 0.8215]], "relaxed_in": "r²SCAN", "before_relaxation": {"source": "a calculated one from the Alexandria database", "space_group": "P-1", "cell": {"a": 4.716, "b": 5.815, "c": 6.054, "alpha": 84.31, "beta": 83.18, "gamma": 84.43}, "sites": [["Ni", "2i", 0.2603, 0.9028, 0.5865], ["Cu", "1a", 0, 0, 0], ["Zn", "1h", 0.5, 0.5, 0.5], ["Zn", "2i", 0.0077, 0.6929, 0.3341], ["Zn", "2i", 0.2366, 0.2321, 0.265], ["Zn", "2i", 0.2521, 0.5944, 0.9138], ["Zn", "2i", 0.4853, 0.1566, 0.8232]]}}, "notes_on_the_results": {"notes": ["The crystal's relaxation moved far from the starting structure.", "No lower state came from starting with parallel or opposed spins."]}, "run_times": {"relaxation_and_ground_state": ["The learned potential PET-OMat, first guess at the structure, which DFT may not use (12 atoms): 8 s on 4 vCPUs (Intel Xeon).", "r²SCAN single point (12 atoms, 60 k-points, spin-polarised): 19 s on 4 vCPUs (Intel Xeon).", "r²SCAN single point, 13 runs: from 6 s (12 atoms, 240 k-points, light settings) to 34 s (24 atoms, 120 k-points, spin-polarised, light settings) on 16 vCPUs, summing to 4.0 min.", "r²SCAN relaxation, 3 runs (12 atoms): from 16 s (280 k-points, 7 steps) to 36 s (600 k-points, 6 steps) on 16 vCPUs (AMD EPYC), summing to 82 s.", "r²SCAN single point with band energies (12 atoms, 280 k-points, bands at 754 k-points): 23 s on 16 vCPUs (AMD EPYC).", "Together these used 94 vCPU-minutes."]}}